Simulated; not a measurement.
{"formula": "Cs6OCl4", "space_group": "R-3c", "property": "band gap", "method": {"name": "HSE06, without phonons or spin–orbit coupling, but for the values that name the coupling", "program": "dft", "known_error": "In our tests on 150 semiconductors to which it gave 1 to 4 eV, HSE06 missed the measured gap by 0.3 eV on average, and was up to about 1 eV too narrow in ionic ones."}, "values": {"band_gap_eV": 3.36, "gap_type": "direct", "valence_top_at": "Γ", "conduction_bottom_at": "Γ", "least_direct_gap_eV": 3.36, "band_gap_with_spin_orbit_eV": 3.36}, "structure": {"cell": {"a": 13.091, "c": 16.623}, "sites": [["Cs", "36f", 0.0334, 0.1907, 0.4008], ["O", "6b", 0, 0, 0], ["Cl", "6a", 0, 0, 0.25], ["Cl", "18e", 0.3834, 0, 0.25]], "relaxed_in": "r²SCAN+rVV10", "starting_structure": "a measured one from the Crystallography Open Database"}, "ground_state": {"method": "r²SCAN+rVV10", "program": "dft", "energy_above_hull_meV_per_atom": 7, "band_gap_eV": 2.49, "magnetic_order": "none"}, "notes_on_the_results": {"notes": ["Spin–orbit coupling doesn't change the gap in r²SCAN on this structure, and so is taken not to change HSE06's."]}, "run_times": {"this_property": ["HSE06 single point with band energies (22 atoms, 3×3×3 k-mesh, bands at 4 k-points): 29 s on 32 vCPUs (AMD EPYC).", "r²SCAN single point, 2 runs (22 atoms): 13 s (3×3×3 k-mesh) and 28 s (54 k-points) on 4 vCPUs (AMD EPYC).", "r²SCAN single point with band energies, 2 runs (22 atoms, 3×3×3 k-mesh): 11 s (bands at 11 k-points) and 14 s (bands at 24 k-points) on 16 vCPUs (AMD EPYC).", "r²SCAN+SOC single point with band energies (22 atoms, 3×3×3 k-mesh, with a search for the band edges over many further k-points): 24 s on 16 vCPUs (AMD EPYC).", "Together these used 31 vCPU-minutes.", "Of these, the runs added for a study of the band edges with spin–orbit coupling (methods run: r²SCAN, r²SCAN+SOC) used 16 vCPU-minutes.", "A calculation may also rest on runs that weren't added for it."]}}